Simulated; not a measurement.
{"formula": "Ti3Pd4Al", "space_group": "Pmma", "property": "altermagnetism and spin splitting", "method": {"name": "r²SCAN", "program": "dft", "known_error": "Its classing of a given order agreed with a second analysis for all 137 antiferromagnets in our tests, so it is as sure as the calculated order and structure."}, "notes": ["The remaining notes are on the crystal's structure and ground state.", "r²SCAN can give a metal moments that are too large, or that the real one lacks, and can choose the wrong order."], "caution": "The crystal's structure or ground state is in some doubt; see the notes after the results.", "values": {"is_altermagnet": false, "largest_spin_moment_within_a_sphere_μB": 0.76, "best_other_order_less_best_altermagnet_meV_per_magnetic_atom": -28}, "structure": {"cell": {"a": 9.107, "b": 5.675, "c": 4.719}, "sites": [["Ti", "2a", 0, 0, 0], ["Ti", "2e", 0.25, 0, 0.3992], ["Ti", "2f", 0.25, 0.5, 0.3988], ["Pd", "4h", 0, 0.2524, 0.5], ["Pd", "4k", 0.25, 0.2522, 0.8863], ["Al", "2b", 0, 0.5, 0]], "relaxed_in": "r²SCAN", "starting_structure": "a calculated one from the Alexandria database"}, "ground_state": {"method": "r²SCAN", "program": "dft", "energy_above_hull_meV_per_atom": 42, "magnetic_order": "antiferromagnetic", "kind_of_order_is_decided_in_this_method": false}, "notes_on_the_results": {"notes": ["In the calculated order, spins are parallel out to 2.96 Å, and opposed in all of the Ti1–Ti2 pairs at 3.64 Å and in none of the Ti1–Ti1 pairs at 4.55 Å. An element's sites are numbered as they come in the structure. The real crystal's pattern can be another.", "It isn't an altermagnet, since a translation takes one spin's atoms to the other's, which makes the two spins' bands the same at every k-point. Of the orders that were searched, the best altermagnet lies 28 meV per magnetic atom higher. That compares the best order of each sort on the structure and k-points of the search's rougher runs, and so leaves out what each gains by relaxing.", "The remaining notes are on the crystal's structure and ground state.", "The magnetic order is undecided, since the lowest states are too close to rank with confidence."]}}